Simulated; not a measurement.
{"formula": "Sn2TeSe6", "space_group": "C2/m", "property": "point defect", "of": {"defect": "Sb on Te's site"}, "method": {"name": "HSE06 supercell at one k-point, with the atoms held where r²SCAN+rVV10 left them after a search in PBEsol, and corrected for its size", "program": "VASP 6.6.1, with our DFT code for the band gap and the permittivities, our DFT code for the step to the valence-band top, and pydefect 0.10.1 for the correction", "known_error": "Twenty donors' levels were 0.13 eV from measured ones on average, but the eight deeper than 0.1 eV were 0.3 off and the worst 1.2. Any check of this hybrid's levels against measurement, here or in the notes, used r²SCAN's step from the supercell's highest filled level to the valence-band top. None was repeated with the hybrid's own step, which is used here. That step is calculated in our DFT code, and is taken to be the same in VASP."}, "notes": ["Charges from +1 to −1 were calculated, in a supercell of 54 atoms whose images lie 11.6 Å apart. There, at one mean-value k-point, away from Γ, VASP relaxed eight defect structures with PBEsol, and then, with r²SCAN+rVV10, the best at each charge that the defect held. A relaxation stops, often at its first step in the second functional, once it is predicted to gain under 4 meV more in the first or 8 meV in the second, and that gain is counted. One that runs out of steps may have up to 50 meV left. The size correction (after Kumagai and Oba) uses a static permittivity of 9 to 66 by axis.", "Only the nearest neighbours are listed, so longer bonds may be left out."], "caution": "Some of these results are doubtful; see the notes after them.", "values": {"host_band_gap_eV": 0.59, "stable_charges": [1, 0, -1], "transition_levels": [{"charges": "+1/0", "above_valence_band_eV": 0.16, "below_conduction_band_eV": 0.43}, {"charges": "0/-1", "above_valence_band_eV": 0.31, "below_conduction_band_eV": 0.28}]}, "structure": {"cell": {"a": 16.674, "b": 3.864, "c": 7.734, "beta": 103.06}, "sites": [["Sn", "4i", 0.3327, 0, 0.6649], ["Te", "2a", 0, 0, 0], ["Se", "4i", 0.1725, 0, 0.0898], ["Se", "4i", 0.166, 0, 0.5824], ["Se", "4i", 0.5002, 0, 0.7376]], "relaxed_in": "r²SCAN+rVV10", "starting_structure": "a calculated one from the Alexandria database"}, "ground_state": {"method": "r²SCAN+rVV10", "program": "our DFT code", "energy_above_hull_meV_per_atom": 8, "magnetic_order": "none"}, "notes_on_the_results": {"notes": ["VASP then ran HSE06 on three of the defect's structures and on the perfect cell, with the atoms held. Those are the states that were stable in r²SCAN or might become so, and the hybrid hasn't tested any other charge. The valence-band top is the perfect cell's highest level, moved by HSE06's own step from its k-point to the true top, and the gap of 0.6 eV is HSE06's by our DFT code. These values leave out spin–orbit coupling, which hardly changes the ground state's gap. The step from the perfect cell's highest filled level to the valence-band top is 0.41 eV, by two HSE06 runs in our DFT code on r²SCAN+rVV10's structures: the perfect supercell at its one k-point, and the crystal's own cell on a k-mesh. Having only one k-point shifts that level, usually downwards through the exact exchange, and counting the step from it cancels that error.", "As the Fermi level rises through the gap, the defect's charge goes from +1 to 0, then −1. (+1/0) lies 0.16 eV above the valence-band top and 0.43 eV below the conduction-band bottom. (0/−1) lies 0.31 eV above the valence-band top and 0.28 eV below the conduction-band bottom.", "Counting from the valence-band top, the study from r²SCAN+rVV10's energies, in the same gap, has (+1/0) at 0.12 eV; (0/−1) at 0.22 eV.", "At a charge of −1, it has 6 Se at 2.83 Å, where Te had 6 Se at 2.80 Å. At a charge of 0, with one unpaired electron and 80% of the atoms' spin on one Sb and six Se, it has 6 Se at 2.78 Å, where Te had 6 Se at 2.80 Å. At a charge of +1, it has 6 Se at 2.72 Å, where Te had 6 Se at 2.80 Å.", "The charge 0 is stable by only 0.07 eV, which is within this method's error, so it may not be stable at all.", "The remaining notes are on the crystal's structure and ground state.", "In r²SCAN+rVV10, a gap as narrow as this crystal's is often half the real one, or less."]}, "run_times": {"this_property": ["Our DFT code, r²SCAN single point, 2 runs (9 atoms): 8 s (36 k-points) and 15 s (160 k-points) on 4 vCPUs (AMD EPYC).", "Our DFT code, r²SCAN single point with band energies (9 atoms, 96 k-points, bands at 170 k-points): 19 s on 16 vCPUs (AMD EPYC).", "Our DFT code, r²SCAN single point with band energies (9 atoms, 96 k-points, bands at 53 k-points): 19 s on 4 vCPUs (AMD EPYC).", "Our DFT code, HSE06 single point with band energies (9 atoms, 80 k-points, bands at 6 k-points): 4.0 min on 16 vCPUs (Intel Xeon).", "Our DFT code, r²SCAN single point with band energies (9 atoms, 96 k-points, bands at 4 k-points): 20 s on 4 vCPUs (Intel Xeon).", "Our DFT code, r²SCAN DFPT Γ-point phonons, permittivity and Born charges with their ground state (9 atoms, 96 k-points, 288-point k-mesh for the density and further k-points of its own for the field's response): 4.3 min on 16 vCPUs (Intel Xeon).", "pydefect, finite-size charge corrections, 10 runs: 2 to 3 s each on 4 vCPUs, summing to 26 s.", "Our DFT code, HSE06 single point of the perfect supercell for the step to the valence-band top (54 atoms, 1 k-point): 12 s on 16 vCPUs (Intel Xeon).", "Our DFT code, HSE06 single point with band edges for the step to the valence-band top (9 atoms, 84 k-points): 11 s on 16 vCPUs (Intel Xeon).", "Its runs, timed or not, include those on the perfect crystal, and the semilocal search for the defect's structures."]}}